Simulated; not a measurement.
{"film": "amorphous SiO₂ of ordinary density, built by bond switching", "guest": "Ag", "charge": "0", "method": "Plane-wave PAW DFT in our DFT code, at Γ, in fixed periodic cells with one added atom of the guest. Many starts were proposed by a learned potential, and r²SCAN found every structure here, with a cutoff of 330 eV, coarse grids and a held total spin. Energies are single points at those structures, with a free spin and the program's search for lower electronic states, in r²SCAN, r²SCAN+rVV10 and PBEsol at 570 eV, and in HSE06 and DD-PBE0 at 510 eV. (The cutoffs are smooth, and the program's warnings quote their upper ends, 10% higher.) Another method may prefer another site, spin or path than r²SCAN's. DD-PBE0 is PBE0 with 1/ε∞ of exact exchange, here 0.47. A full shell with a wide gap was tested for a magnetic state only in r²SCAN. There is no spin–orbit coupling, and no thermal or zero-point term. A cell's highest filled and lowest empty Kohn–Sham levels are given where they lie at the guest, shifted for its images, which can put them outside the gap.", "cells": "The film is modelled by 5 periodic cells, with no surface, which were chosen from 12 for a low energy and a wide gap. Each was built from chosen groups, with no dangling bond, by Wooten, Winer and Weaire's bond switching on our own rough springs, at a chosen 2.2 g/cm³, so its chemistry is assumed, and a deposited film has more defects. The learned potential PET-MAD-S 1.6 then relaxed each, with or without a brief anneal, and kept whichever of 50 or more local disturbances lowered it, and r²SCAN+rVV10 relaxed it to zero stress. This record uses 2 of them.", "check_against_measurements": "This film and charge haven't been checked. In the method's main check, which it missed, singly charged ions' barriers in SiO₂ and As₂Se₃ were about a quarter too low. Six looser comparisons were from 56% too low to 31% too high, and four disputed or doubtful measurements were missed by factors of 2 to 9.", "known_errors": "Cells' barriers scatter by a median 21% of their mean. A missed chain leaves a barrier too high, and a missed site too low. Searched twice as hard from another seed, 11 barriers under 2.8 eV moved by a mean of 7% (37% at worst). Higher ones are usually too high: 11 moved by a mean of 12% (39% at worst), mostly downwards. The RPA, at r²SCAN's structures, differed from 113 full shells' barriers by a mean of 4%, and VASP's r²SCAN from 14 barriers by 1%. In cells four times as large, 9 barriers at charge +1 moved by a mean of 1.4%, and 3 other saddles weren't found again. Real films have rarer and deeper traps, and other defects, than a few small cells do.", "film_alone": {"atoms_in_a_cell": {"Si": 36, "O": 72}, "density_g_per_cm3": 2.27, "r²SCAN_permittivity_at_Γ_as_a_median_of_three_cells": {"static": 3.81, "optical": 2.13}, "gap_at_Γ_eV": {"r²SCAN": 6.45, "r²SCAN+rVV10": 6.32, "PBEsol": 5.72, "HSE06": 7.55, "DD-PBE0": 10.63}}, "definitions": "A cell's barrier is the highest top on the lowest chain of hops found that takes the guest from its lowest site to a site at least 10 Å away, and counts from the lowest site. The search, in r²SCAN, pulled the guest from the low sites in many directions, ran elastic bands between some of them, converged the saddles that mattered, and relaxed to both sides of each. The other methods were run only at the first site and r²SCAN's one or two highest tops, so they can miss their own highest. It's that atom's own barrier, with no field and no other defect. The charge is the whole cell's, and the barrier has no correction for its images. The film's strain energy is that of its atoms as they stand, with the guest taken away, over the untouched film. Its lasting change compares the last site with the first, each emptied and relaxed. Two of the film's atoms count as bonded up to 0.33 Å over their covalent radii's sum, unless both are Si, Ge, B or P and they share two or more N, O or C neighbours. A bond is listed as broken or made only if their distance also changes by over 0.5 Å, and a metal's contacts with metals, Si or Ge aren't listed.", "this_charge's_mean_energy_over_the_stablest_at_mid-gap_eV": {"r²SCAN": 0.96, "HSE06": 1.13}, "mean_barrier_eV": {"r²SCAN": 0.72, "r²SCAN+rVV10": 0.66, "PBEsol": 0.5, "HSE06": 0.97, "DD-PBE0": 1.02}, "methods_spread_percent_of_r²SCAN's": 72, "methods_agree_on_the_cells'_order": true, "rates": {"about": "log₁₀ of the rate a second of such a move, from each method's mean barrier, with an assumed prefactor of 10¹³ a second, no field, and the film and the charge unchanged. An error of 0.2 eV is 1.5 powers of ten at 400 °C.", "100 °C": {"r²SCAN": 3.3, "r²SCAN+rVV10": 4.1, "PBEsol": 6.2, "HSE06": -0.1, "DD-PBE0": -0.8, "r²SCAN's_slowest_and_fastest_cells": [-1.1, 7.7]}, "400 °C": {"r²SCAN": 7.6, "r²SCAN+rVV10": 8.1, "PBEsol": 9.3, "HSE06": 5.7, "DD-PBE0": 5.4, "r²SCAN's_slowest_and_fastest_cells": [5.2, 10.1]}}, "by_cell": {"cell 1": {"search": "181 pulls and 1 bands met 22 sites and 6 converged saddles, in 3,785 force calls, until nothing was left to try.", "barrier_eV": {"r²SCAN": 0.39, "r²SCAN+rVV10": 0.35, "PBEsol": 0.26, "HSE06": 0.58, "DD-PBE0": 0.6}, "r²SCAN": {"lowest_site": {"film's_bonds_changed": "none", "neighbours_Å": "none (the nearest is O at 3.22)", "guest's_Bader_charge_e": 0.1, "cell's_moment_μB": 1.0, "guest's_Hirshfeld_moment_μB": 0.72, "highest_filled_level": {"over_the_film's_valence_edge_eV": 4.02, "share_on_the_guest": 0.72}, "lowest_empty_level": {"over_the_film's_valence_edge_eV": 5.05, "share_on_the_guest": 0.64}, "film's_strain_energy_eV": 0.0, "atoms_within_3.6_Å_of_the_guest_xyz": "O 1.85 -1.86 1.87; O -1.31 1.72 -2.49; O -2.66 2.00 -0.33; O 0.81 -2.66 -1.93; O -2.40 -0.75 -2.54; O 2.51 2.31 1.11"}, "highest_top": {"distance_from_the_lowest_site_Å": 4.8, "film's_bonds_changed_since_then": "none", "neighbours_Å": "O 2.65", "guest's_Bader_charge_e": 0.15, "cell's_moment_μB": 1.0, "guest's_Hirshfeld_moment_μB": 0.56, "highest_filled_level": {"over_the_film's_valence_edge_eV": 4.67, "share_on_the_guest": 0.55}, "lowest_empty_level": {"over_the_film's_valence_edge_eV": 5.47, "share_on_the_guest": 0.47}, "film's_strain_energy_eV": 0.09, "atoms_within_3.6_Å_of_the_guest_xyz": "O 0.55 -2.44 -0.89; O -2.38 0.90 1.05; O -1.60 1.91 -1.53; O 1.03 2.42 1.31; O 2.68 -0.86 -1.01; O 2.68 0.32 1.42; Si -2.26 2.14 -0.04; O -2.15 -2.28 -0.74; Si 2.14 -2.38 -1.21; Si 2.10 1.61 2.22; Si -0.88 -3.05 -1.39; Si 3.50 0.08 0.03"}, "hops": [{"top_eV": 0.07, "top_is": "the highest point of a pull or a band, as no saddle converged", "neighbours_at_the_top_Å": "none (the nearest is O at 2.71)", "next_site_eV": 0.01, "neighbours_there_Å": "none (the nearest is O at 2.99)", "guest_moves_Å": 0.9, "film's_largest_move_Å": 0.0, "lesser_sites_passed": 1}, {"top_eV": 0.25, "neighbours_at_the_top_Å": "none (the nearest is O at 2.80)", "next_site_eV": 0.08, "neighbours_there_Å": "none (the nearest is O at 2.92)", "guest_moves_Å": 4.8, "film's_largest_move_Å": 0.0}, {"top_eV": 0.39, "neighbours_at_the_top_Å": "O 2.65", "next_site_eV": 0.08, "neighbours_there_Å": "none (the nearest is O at 2.85)", "guest_moves_Å": 6.9, "film's_largest_move_Å": 0.1}, {"top_eV": 0.23, "neighbours_at_the_top_Å": "O 2.70", "next_site_eV": 0.08, "neighbours_there_Å": "none (the nearest is O at 2.92)", "guest_moves_Å": 5.8, "film's_largest_move_Å": 0.1, "lesser_sites_passed": 1}], "film's_bonds_changed_at_the_end": "none", "lasting_change_in_the_film_eV": 0.0}}, "cell 2": {"search": "179 pulls and 2 bands met 20 sites and 5 converged saddles, in 3,706 force calls, of which the last 3,638 gained little or nothing.", "barrier_eV": {"r²SCAN": 1.04, "r²SCAN+rVV10": 0.96, "PBEsol": 0.74, "HSE06": 1.35, "DD-PBE0": 1.43}, "r²SCAN": {"lowest_site": {"film's_bonds_changed": "none", "neighbours_Å": "none (the nearest is O at 3.21)", "guest's_Bader_charge_e": 0.1, "cell's_moment_μB": 1.0, "guest's_Hirshfeld_moment_μB": 0.73, "highest_filled_level": {"over_the_film's_valence_edge_eV": 3.97, "share_on_the_guest": 0.73}, "lowest_empty_level": {"over_the_film's_valence_edge_eV": 5.02, "share_on_the_guest": 0.66}, "film's_strain_energy_eV": 0.0, "atoms_within_3.6_Å_of_the_guest_xyz": "O -2.64 1.66 0.74; O 2.37 -1.92 -1.29; O -0.32 -1.70 2.84"}, "highest_top": {"distance_from_the_lowest_site_Å": 3.5, "film's_bonds_changed_since_then": "none", "neighbours_Å": "O 2.47, O 2.65, O 2.65", "guest's_Bader_charge_e": 0.17, "cell's_moment_μB": 1.0, "guest's_Hirshfeld_moment_μB": 0.49, "highest_filled_level": {"over_the_film's_valence_edge_eV": 4.93, "share_on_the_guest": 0.49}, "lowest_empty_level": {"over_the_film's_valence_edge_eV": 5.61, "share_on_the_guest": 0.39}, "film's_strain_energy_eV": 0.31, "atoms_within_3.6_Å_of_the_guest_xyz": "O -0.03 2.27 0.98; O 1.60 -0.67 -1.99; O -0.71 -2.55 0.14; O -0.88 -1.19 -2.34; O 0.82 0.21 2.65; Si -0.14 1.53 2.41; Si 0.32 -0.23 -2.89; O 0.09 1.35 -2.66; Si -1.03 -2.56 -1.46; O -1.69 1.09 2.61; O -1.19 -1.51 2.70; Si 0.39 -1.33 3.03; O 1.03 -2.54 2.16"}, "hops": [{"top_eV": 1.04, "neighbours_at_the_top_Å": "O 2.47, O 2.65, O 2.65", "next_site_eV": 0.05, "neighbours_there_Å": "O 2.71", "guest_moves_Å": 6.8, "film's_largest_move_Å": 0.1}, {"top_eV": 0.58, "neighbours_at_the_top_Å": "O 2.63, O 2.64", "next_site_eV": 0.28, "neighbours_there_Å": "none (the nearest is O at 2.72)", "guest_moves_Å": 7.2, "film's_largest_move_Å": 0.2, "lesser_sites_passed": 2}], "film's_bonds_changed_at_the_end": "none", "lasting_change_in_the_film_eV": 0.0}}}, "doubts": ["Some of these results are doubtful; see the notes after them."], "notes_on_the_results": {"doubts": ["In cell 2 a clearly lower chain goes 9.5 Å, so the barrier depends much on the distance that is asked."]}, "run_times": ["further relaxations at one charge, in r²SCAN at the searches' cutoff, in our DFT code, 2 runs (109 atoms): 59 to 69 s each on one H100.", "a stretch of the search for hops, in r²SCAN at the searches' cutoff, in our DFT code, 2 runs (109 atoms): 628 to 680 s each on one H100.", "single points in r²SCAN, with the search for lower states, in our DFT code, 5 runs (108 to 109 atoms): 82 to 422 s each on 8 vCPUs (AMD EPYC 9755).", "single points in r²SCAN, then r²SCAN+rVV10, then PBEsol, with the search for lower states, in our DFT code, 5 runs (109 atoms): 155 to 248 s each on 8 vCPUs (AMD EPYC 9755).", "single points in HSE06, then DD-PBE0, with the search for lower states, in our DFT code, 5 runs (109 atoms): 23 to 42 s each on one H100.", "relaxations of the film with the guest taken out, in r²SCAN at the searches' cutoff, in our DFT code, 2 runs (108 atoms): 46 to 53 s each on 4 vCPUs (AMD EPYC 9755)."]}